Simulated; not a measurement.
{"formula": "AlC3NH8Cl2", "space_group": "P-1", "property": "relaxed structure and formation energy", "method": {"name": "r²SCAN+rVV10", "program": "dft", "known_error": "On molecular and organic crystals with hydrogen in our tests, none with a Hubbard U, it put 14 formation energies 0.1 eV per atom below their measured enthalpies, and made volumes 5% too small, on average. Its competing phases and elements may have used any of our builds. Put on one zero, their energies agreed within 0.13 meV per atom in nine of ten, but about one magnetic run in fifty ended in another state."}, "notes": ["The hull is built from a list of measured and predicted phases of these elements, in the same method. Most of those were relaxed by a learned potential and then loosely by DFT, which in a few left the potential's cell as it was.", "The formation energy leaves out zero-point energy, which matters with so much hydrogen.", "The cohesive energy is relative to free atoms, and not to free molecules.", "An organic compound can lie far above the hull and still keep, since its bonds change only over high barriers.", "A label such as H1 counts that element's sites, in the structure's order.", "The formation energy is relative to N₂ molecules, H₂ molecules, fcc Al, graphite and Cl₂ molecules.", "Our list of phases has no other structure of this formula, so none was compared.", "In a crystal of molecules, the gap in r²SCAN+rVV10 was typically 35 to 45% narrower than by G₀W₀ in our tests."], "values": {"formation_energy_eV_per_atom": -0.546, "energy_above_hull_meV_per_atom": 99, "cohesive_energy_eV_per_atom": 4.08, "band_gap_eV": 6.04, "gap_is_direct": false, "least_direct_gap_eV": 6.25, "density_g_per_cm3": 1.56, "volume_Å3_per_atom": 11.1, "magnetic_order": "none", "dimensions_of_bonding": 0, "is_polar": false, "nearest_neighbours_Å": {"H–C": 1.09, "N–C": 1.49, "N–Al": 1.93, "Al–Cl": 2.12}, "neighbours": {"N": "2 C at 1.49 and 1.50 Å (110° apart) and 2 Al at 1.93 and 1.94 Å", "H1, H2, H3, H4, H5, H6, H7 and H8": "1 C at 1.09 Å", "Al": "2 N at 1.93 and 1.94 Å and 2 Cl at 2.12 Å [AlN₂Cl₂ tetrahedron, angles 90 to 115°]", "C1": "3 H at 1.09 Å and 1 N at 1.49 Å", "C2": "2 H at 1.09 Å (107° apart), 1 N at 1.50 Å and 1 C at 1.52 Å (N–C–C 114°)", "C3": "3 H at 1.09 Å and 1 C at 1.52 Å", "Cl1 and Cl2": "1 Al at 2.12 Å"}, "shortest_distances_of_other_pairs_Å": {"Al–Al": 2.73}, "lowest_mixture_of_other_formulas": [{"formula": "CH4", "space_group": "I-43m", "share_of_atoms": 0.5, "formation_energy_eV_per_atom": -0.258, "structure_is_from": "the Materials Project"}, {"formula": "Al(NH3)Cl3", "space_group": "Pbca", "share_of_atoms": 0.356, "formation_energy_eV_per_atom": -1.242, "structure_is_from": "the Materials Project"}, {"formula": "C", "share_of_atoms": 0.1}, {"formula": "AlN", "space_group": "P6_3mc", "share_of_atoms": 0.044, "formation_energy_eV_per_atom": -1.678, "structure_is_from": "the Materials Project"}], "energy_above_that_mixture_meV_per_atom": 99}, "structure": {"cell": {"a": 6.694, "b": 7.254, "c": 8.063, "alpha": 91.13, "beta": 112.58, "gamma": 110.58}, "sites": [["N", "2i", 0.1292, 0.143, 0.1555], ["H", "2i", 0.1501, 0.9028, 0.7635], ["H", "2i", 0.0615, 0.3461, 0.2993], ["H", "2i", 0.1266, 0.1569, 0.42], ["H", "2i", 0.2758, 0.629, 0.5711], ["H", "2i", 0.3851, 0.4351, 0.2052], ["H", "2i", 0.4403, 0.2464, 0.114], ["H", "2i", 0.4625, 0.8754, 0.5836], ["H", "2i", 0.4944, 0.6705, 0.4897], ["Al", "2i", 0.066, 0.863, 0.0967], ["C", "2i", 0.0369, 0.1884, 0.2859], ["C", "2i", 0.3806, 0.2834, 0.2137], ["C", "2i", 0.4559, 0.7239, 0.5966], ["Cl", "2i", 0.1198, 0.3152, 0.7639], ["Cl", "2i", 0.3631, 0.8033, 0.1214]], "relaxed_in": "r²SCAN+rVV10", "before_relaxation": {"source": "a calculated one from the Materials Project", "space_group": "P-1", "cell": {"a": 7.727, "b": 8.14, "c": 8.848, "alpha": 90.03, "beta": 115.23, "gamma": 111.91}, "sites": [["N", "2i", 0.137, 0.1341, 0.1431], ["H", "2i", 0.089, 0.8918, 0.7684], ["H", "2i", 0.1028, 0.3326, 0.2714], ["H", "2i", 0.1708, 0.1733, 0.3956], ["H", "2i", 0.3197, 0.6614, 0.611], ["H", "2i", 0.3723, 0.3938, 0.1842], ["H", "2i", 0.402, 0.2163, 0.0968], ["H", "2i", 0.4892, 0.8822, 0.6149], ["H", "2i", 0.4985, 0.6893, 0.5286], ["Al", "2i", 0.0561, 0.8743, 0.0934], ["C", "2i", 0.0769, 0.1898, 0.2677], ["C", "2i", 0.3626, 0.2556, 0.1925], ["C", "2i", 0.4792, 0.7452, 0.6303], ["Cl", "2i", 0.1014, 0.2705, 0.7692], ["Cl", "2i", 0.3009, 0.8019, 0.1096]]}}, "notes_on_the_results": {"notes": ["DFT reaches this structure both by itself and after a learned potential has taken the relaxation's first steps. No distortion of lower symmetry was looked for, except any that an order of spins or orbitals brings, so the crystal may be unstable against one.", "Through its 2 N and 2 Cl, Al shares an edge with 1 Al. That count leaves out C.", "The strongest bonds, judged by their lengths, form separate Al₂C₆N₂H₁₆Cl₄ groups, and the shortest contact between those is H–H at 2.31 Å. Between atoms other than H it is C–Cl at 3.52 Å.", "No moments survive from a start with parallel spins.", "The band gap is indirect, from a point near k = (−0.25, 0.54, 0.42) to Γ. The least direct gap lies at a point near k = (0.06, 0.11, −0.27). Here k is in the reciprocal axes of the conventional cell."]}, "run_times": {"relaxation_and_ground_state": ["The learned potential PET-MAD, first guess at the structure, which DFT may not use (30 atoms): 15 s on 4 vCPUs (Intel Xeon).", "r²SCAN+rVV10 single point, 2 runs (30 atoms, spin-polarised): 10 s (3×3×3 k-mesh) and 11 s (36 k-points) on 16 vCPUs (AMD EPYC).", "r²SCAN+rVV10 relaxation, 4 runs (30 atoms): from 8 s (3×3×3 k-mesh, 2 steps) to 20 s (36 k-points, 11 steps) on 16 vCPUs (AMD EPYC), summing to 57 s.", "r²SCAN+rVV10 single point with band energies, 3 runs (30 atoms, 36 k-points): from 7 s (bands at 38 k-points) to 9 s (bands at 125 k-points) on 16 vCPUs (AMD EPYC), summing to 24 s.", "Together these used 28 vCPU-minutes."]}}